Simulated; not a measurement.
{"series": "on AlN(10-10), with one NH₂ on each top Al and one H on each top N: first AlMe₃ monomer binds at N–H and loses Me as CH₄; and in this step the radical R takes a hydrogen from the grafted group's Me", "what_changes": "the radical R", "about": "These values are gathered from the members' own records, and the series may have further members that aren't given here. A pair of members is compared in the methods that have both. The methods disagree on it if two put it in opposite orders, each by more than any stated margin, and it's otherwise too close to tell if one is within that margin. Signs are counted likewise. A percentage is null where the mean size is within the margin. Agreement between methods doesn't show that they're right.", "quantities": [{"quantity": "the barrier from the lowest earlier minimum on the surface to the saddle, in eV", "methods_and_checks": ["Plane-wave PAW DFT on slabs in VASP 6.6.1, with no zero-point terms. A learned potential proposed the structures, r²SCAN+rVV10 converged them, and any other method is a single point on those. This sort of step hasn't been checked against measurements. Where 17 of our saddles' energies from the gas were set against experiments, mostly for small molecules on silicon and metals, r²SCAN+rVV10 was off by 0.38 eV on average (70% of their mean size), and too low in 16. On the same structures the error was 0.30 eV (55%) in rev-vdW-DF2, 0.28 eV (51%) in RPBE. These checks, and any counts of repeated searches, are from calculations in our DFT code, another code. On our DFT code's structures for 81 cases, VASP's barriers and energies differed from that code's by a mean 0.016 eV in r²SCAN+rVV10 (1.4% of their mean size), by 0.009 eV or less in HSE06-D3(BJ) and RPBE (under 1%), and by 0.031 eV in rev-vdW-DF2 (3%). In the 38 quickest of 64 cases that were repeated whole, r²SCAN+rVV10's values differed by a median 0.013 eV (1%). But three of those searches ended with another path or site, and had values up to fourfold, or 1.5 eV, apart. RPBE has no dispersion term, so can put a state that dispersion binds, as it does a large adsorbed molecule, far too high. The methods' agreement is therefore also counted without it."], "members": [{"member": "H", "note": "Its radical was aimed by rule, with no wider search. Its adsorption energy and barrier count from a deeper well that another case found, whereas most aimed steps' count from their own path's start.", "r²SCAN+rVV10": 0.32, "HSE06-D3(BJ)": 0.33, "rev-vdW-DF2": 0.3, "RPBE": 0.18}, {"member": "N", "note": "Its radical was aimed by rule, with no wider search.", "r²SCAN+rVV10": 0.68, "HSE06-D3(BJ)": 0.75, "rev-vdW-DF2": 0.61, "RPBE": 0.61}, {"member": "NH₂", "note": "Its radical was aimed by rule, with no wider search. Its adsorption energy and barrier count from a deeper well that another case found, whereas most aimed steps' count from their own path's start.", "r²SCAN+rVV10": 0.32, "HSE06-D3(BJ)": 0.39, "rev-vdW-DF2": 0.2, "RPBE": 0.12}], "agreement": {"margin": 0.03, "all methods but RPBE": {"on_each_member's_sign": {"agree": 3, "disagree": 0}, "on_each_pair's_order": {"agree": 2, "disagree": 1}}, "all methods": {"on_each_member's_sign": {"agree": 3, "disagree": 0}, "on_each_pair's_order": {"agree": 2, "disagree": 1}}, "HSE06-D3(BJ) against r²SCAN+rVV10": {"on_each_member's_sign": {"agree": 3, "disagree": 0}, "on_each_pair's_order": {"agree": 2, "disagree": 0, "too_close_to_tell": 1}, "mean_difference": 0.05, "mean_absolute_difference_as_percent_of_the_mean_size": 11.4, "mean_absolute_difference_in_changes_between_members_as_percent_of_their_mean_size": 16.7}, "rev-vdW-DF2 against r²SCAN+rVV10": {"on_each_member's_sign": {"agree": 3, "disagree": 0}, "on_each_pair's_order": {"agree": 2, "disagree": 0, "too_close_to_tell": 1}, "mean_difference": -0.07, "mean_absolute_difference_as_percent_of_the_mean_size": 15.9, "mean_absolute_difference_in_changes_between_members_as_percent_of_their_mean_size": 27.8}, "RPBE against r²SCAN+rVV10": {"on_each_member's_sign": {"agree": 3, "disagree": 0}, "on_each_pair's_order": {"agree": 2, "disagree": 0, "too_close_to_tell": 1}, "mean_difference": -0.137, "mean_absolute_difference_as_percent_of_the_mean_size": 31.1, "mean_absolute_difference_in_changes_between_members_as_percent_of_their_mean_size": 36.1}}}, {"quantity": "the largest rise on the whole way from the reactants to the products, any desorption included, in eV", "methods_and_checks": ["Plane-wave PAW DFT on slabs in VASP 6.6.1, with no zero-point terms. A learned potential proposed the structures, r²SCAN+rVV10 converged them, and any other method is a single point on those. This sort of step hasn't been checked against measurements. Where 17 of our saddles' energies from the gas were set against experiments, mostly for small molecules on silicon and metals, r²SCAN+rVV10 was off by 0.38 eV on average (70% of their mean size), and too low in 16. On the same structures the error was 0.30 eV (55%) in rev-vdW-DF2, 0.28 eV (51%) in RPBE. These checks, and any counts of repeated searches, are from calculations in our DFT code, another code. On our DFT code's structures for 81 cases, VASP's barriers and energies differed from that code's by a mean 0.016 eV in r²SCAN+rVV10 (1.4% of their mean size), by 0.009 eV or less in HSE06-D3(BJ) and RPBE (under 1%), and by 0.031 eV in rev-vdW-DF2 (3%). In the 38 quickest of 64 cases that were repeated whole, r²SCAN+rVV10's values differed by a median 0.013 eV (1%). But three of those searches ended with another path or site, and had values up to fourfold, or 1.5 eV, apart. RPBE has no dispersion term, so can put a state that dispersion binds, as it does a large adsorbed molecule, far too high. The methods' agreement is therefore also counted without it."], "members": [{"member": "H", "note": "Its radical was aimed by rule, with no wider search. Its adsorption energy and barrier count from a deeper well that another case found, whereas most aimed steps' count from their own path's start.", "r²SCAN+rVV10": 0.32, "HSE06-D3(BJ)": 0.33, "rev-vdW-DF2": 0.3, "RPBE": 0.18}, {"member": "N", "note": "Its radical was aimed by rule, with no wider search.", "r²SCAN+rVV10": 0.74, "HSE06-D3(BJ)": 0.75, "rev-vdW-DF2": 0.75, "RPBE": 0.63}, {"member": "NH₂", "note": "Its radical was aimed by rule, with no wider search. Its adsorption energy and barrier count from a deeper well that another case found, whereas most aimed steps' count from their own path's start.", "r²SCAN+rVV10": 0.32, "HSE06-D3(BJ)": 0.39, "rev-vdW-DF2": 0.2, "RPBE": 0.12}], "agreement": {"margin": 0.03, "all methods but RPBE": {"on_each_member's_sign": {"agree": 3, "disagree": 0}, "on_each_pair's_order": {"agree": 2, "disagree": 1}}, "all methods": {"on_each_member's_sign": {"agree": 3, "disagree": 0}, "on_each_pair's_order": {"agree": 2, "disagree": 1}}, "HSE06-D3(BJ) against r²SCAN+rVV10": {"on_each_member's_sign": {"agree": 3, "disagree": 0}, "on_each_pair's_order": {"agree": 2, "disagree": 0, "too_close_to_tell": 1}, "mean_difference": 0.03, "mean_absolute_difference_as_percent_of_the_mean_size": 6.5, "mean_absolute_difference_in_changes_between_members_as_percent_of_their_mean_size": 14.3}, "rev-vdW-DF2 against r²SCAN+rVV10": {"on_each_member's_sign": {"agree": 3, "disagree": 0}, "on_each_pair's_order": {"agree": 2, "disagree": 0, "too_close_to_tell": 1}, "mean_difference": -0.0433, "mean_absolute_difference_as_percent_of_the_mean_size": 10.9, "mean_absolute_difference_in_changes_between_members_as_percent_of_their_mean_size": 31.0}, "RPBE against r²SCAN+rVV10": {"on_each_member's_sign": {"agree": 3, "disagree": 0}, "on_each_pair's_order": {"agree": 2, "disagree": 0, "too_close_to_tell": 1}, "mean_difference": -0.15, "mean_absolute_difference_as_percent_of_the_mean_size": 32.6, "mean_absolute_difference_in_changes_between_members_as_percent_of_their_mean_size": 21.4}}}, {"quantity": "the saddle's energy from the gas, in eV", "methods_and_checks": ["Plane-wave PAW DFT on slabs in VASP 6.6.1, with no zero-point terms. A learned potential proposed the structures, r²SCAN+rVV10 converged them, and any other method is a single point on those. This sort of step hasn't been checked against measurements. Where 17 of our saddles' energies from the gas were set against experiments, mostly for small molecules on silicon and metals, r²SCAN+rVV10 was off by 0.38 eV on average (70% of their mean size), and too low in 16. On the same structures the error was 0.30 eV (55%) in rev-vdW-DF2, 0.28 eV (51%) in RPBE. These checks, and any counts of repeated searches, are from calculations in our DFT code, another code. On our DFT code's structures for 81 cases, VASP's barriers and energies differed from that code's by a mean 0.016 eV in r²SCAN+rVV10 (1.4% of their mean size), by 0.009 eV or less in HSE06-D3(BJ) and RPBE (under 1%), and by 0.031 eV in rev-vdW-DF2 (3%). In the 38 quickest of 64 cases that were repeated whole, r²SCAN+rVV10's values differed by a median 0.013 eV (1%). But three of those searches ended with another path or site, and had values up to fourfold, or 1.5 eV, apart. RPBE has no dispersion term, so can put a state that dispersion binds, as it does a large adsorbed molecule, far too high. The methods' agreement is therefore also counted without it."], "members": [{"member": "H", "note": "Its radical was aimed by rule, with no wider search. Its adsorption energy and barrier count from a deeper well that another case found, whereas most aimed steps' count from their own path's start.", "r²SCAN+rVV10": 0.03, "HSE06-D3(BJ)": 0.2, "rev-vdW-DF2": -0.03, "RPBE": 0.16}, {"member": "N", "note": "Its radical was aimed by rule, with no wider search.", "r²SCAN+rVV10": 0.58, "HSE06-D3(BJ)": 0.67, "rev-vdW-DF2": 0.49, "RPBE": 0.63}, {"member": "NH₂", "note": "Its radical was aimed by rule, with no wider search. Its adsorption energy and barrier count from a deeper well that another case found, whereas most aimed steps' count from their own path's start.", "r²SCAN+rVV10": -0.06, "HSE06-D3(BJ)": 0.03, "rev-vdW-DF2": -0.18, "RPBE": 0.13}], "agreement": {"margin": 0.03, "all methods but RPBE": {"on_each_member's_sign": {"agree": 1, "disagree": 0, "too_close_to_tell": 2}, "on_each_pair's_order": {"agree": 3, "disagree": 0}}, "all methods": {"on_each_member's_sign": {"agree": 1, "disagree": 1, "too_close_to_tell": 1}, "on_each_pair's_order": {"agree": 2, "disagree": 0, "too_close_to_tell": 1}}, "HSE06-D3(BJ) against r²SCAN+rVV10": {"on_each_member's_sign": {"agree": 1, "disagree": 0, "too_close_to_tell": 2}, "on_each_pair's_order": {"agree": 3, "disagree": 0}, "mean_difference": 0.117, "mean_absolute_difference_as_percent_of_the_mean_size": 52.2, "mean_absolute_difference_in_changes_between_members_as_percent_of_their_mean_size": 12.5}, "rev-vdW-DF2 against r²SCAN+rVV10": {"on_each_member's_sign": {"agree": 2, "disagree": 0, "too_close_to_tell": 1}, "on_each_pair's_order": {"agree": 3, "disagree": 0}, "mean_difference": -0.09, "mean_absolute_difference_as_percent_of_the_mean_size": 40.3, "mean_absolute_difference_in_changes_between_members_as_percent_of_their_mean_size": 9.4}, "RPBE against r²SCAN+rVV10": {"on_each_member's_sign": {"agree": 1, "disagree": 1, "too_close_to_tell": 1}, "on_each_pair's_order": {"agree": 2, "disagree": 0, "too_close_to_tell": 1}, "mean_difference": 0.123, "mean_absolute_difference_as_percent_of_the_mean_size": 55.2, "mean_absolute_difference_in_changes_between_members_as_percent_of_their_mean_size": 21.9}}}, {"quantity": "the adsorption energy, in eV", "methods_and_checks": ["Plane-wave PAW DFT on slabs in VASP 6.6.1, with no zero-point terms. A learned potential proposed the structures, r²SCAN+rVV10 converged them, and any other method is a single point on those. This sort of step hasn't been checked against measurements. Where 17 of our saddles' energies from the gas were set against experiments, mostly for small molecules on silicon and metals, r²SCAN+rVV10 was off by 0.38 eV on average (70% of their mean size), and too low in 16. On the same structures the error was 0.30 eV (55%) in rev-vdW-DF2, 0.28 eV (51%) in RPBE. These checks, and any counts of repeated searches, are from calculations in our DFT code, another code. On our DFT code's structures for 81 cases, VASP's barriers and energies differed from that code's by a mean 0.016 eV in r²SCAN+rVV10 (1.4% of their mean size), by 0.009 eV or less in HSE06-D3(BJ) and RPBE (under 1%), and by 0.031 eV in rev-vdW-DF2 (3%). In the 38 quickest of 64 cases that were repeated whole, r²SCAN+rVV10's values differed by a median 0.013 eV (1%). But three of those searches ended with another path or site, and had values up to fourfold, or 1.5 eV, apart. RPBE has no dispersion term, so can put a state that dispersion binds, as it does a large adsorbed molecule, far too high. The methods' agreement is therefore also counted without it."], "members": [{"member": "H", "note": "Its radical was aimed by rule, with no wider search. Its adsorption energy and barrier count from a deeper well that another case found, whereas most aimed steps' count from their own path's start.", "r²SCAN+rVV10": -0.29, "HSE06-D3(BJ)": -0.13, "rev-vdW-DF2": -0.33, "RPBE": -0.01}, {"member": "N", "note": "Its radical was aimed by rule, with no wider search.", "r²SCAN+rVV10": -0.1, "HSE06-D3(BJ)": -0.08, "rev-vdW-DF2": -0.12, "RPBE": 0.02}, {"member": "NH₂", "note": "Its radical was aimed by rule, with no wider search. Its adsorption energy and barrier count from a deeper well that another case found, whereas most aimed steps' count from their own path's start.", "r²SCAN+rVV10": -0.38, "HSE06-D3(BJ)": -0.36, "rev-vdW-DF2": -0.38, "RPBE": 0.02}], "agreement": {"margin": 0.03, "all methods but RPBE": {"on_each_member's_sign": {"agree": 3, "disagree": 0}, "on_each_pair's_order": {"agree": 3, "disagree": 0}}, "all methods": {"on_each_member's_sign": {"agree": 0, "disagree": 0, "too_close_to_tell": 3}, "on_each_pair's_order": {"agree": 0, "disagree": 0, "too_close_to_tell": 3}}, "HSE06-D3(BJ) against r²SCAN+rVV10": {"on_each_member's_sign": {"agree": 3, "disagree": 0}, "on_each_pair's_order": {"agree": 3, "disagree": 0}, "mean_difference": 0.0667, "mean_absolute_difference_as_percent_of_the_mean_size": 26.0, "mean_absolute_difference_in_changes_between_members_as_percent_of_their_mean_size": 50.0}, "rev-vdW-DF2 against r²SCAN+rVV10": {"on_each_member's_sign": {"agree": 3, "disagree": 0}, "on_each_pair's_order": {"agree": 3, "disagree": 0}, "mean_difference": -0.02, "mean_absolute_difference_as_percent_of_the_mean_size": 7.8, "mean_absolute_difference_in_changes_between_members_as_percent_of_their_mean_size": 14.3}, "RPBE against r²SCAN+rVV10": {"on_each_member's_sign": {"agree": 0, "disagree": 0, "too_close_to_tell": 3}, "on_each_pair's_order": {"agree": 0, "disagree": 0, "too_close_to_tell": 3}, "mean_difference": 0.267, "mean_absolute_difference_as_percent_of_the_mean_size": 103.9, "mean_absolute_difference_in_changes_between_members_as_percent_of_their_mean_size": 100.0}}}, {"quantity": "the reaction energy, in eV", "methods_and_checks": ["Plane-wave PAW DFT on slabs in VASP 6.6.1, with no zero-point terms. A learned potential proposed the structures, r²SCAN+rVV10 converged them, and any other method is a single point on those. This sort of step hasn't been checked against measurements. Where 17 of our saddles' energies from the gas were set against experiments, mostly for small molecules on silicon and metals, r²SCAN+rVV10 was off by 0.38 eV on average (70% of their mean size), and too low in 16. On the same structures the error was 0.30 eV (55%) in rev-vdW-DF2, 0.28 eV (51%) in RPBE. These checks, and any counts of repeated searches, are from calculations in our DFT code, another code. On our DFT code's structures for 81 cases, VASP's barriers and energies differed from that code's by a mean 0.016 eV in r²SCAN+rVV10 (1.4% of their mean size), by 0.009 eV or less in HSE06-D3(BJ) and RPBE (under 1%), and by 0.031 eV in rev-vdW-DF2 (3%). In the 38 quickest of 64 cases that were repeated whole, r²SCAN+rVV10's values differed by a median 0.013 eV (1%). But three of those searches ended with another path or site, and had values up to fourfold, or 1.5 eV, apart. RPBE has no dispersion term, so can put a state that dispersion binds, as it does a large adsorbed molecule, far too high. The methods' agreement is therefore also counted without it."], "members": [{"member": "H", "note": "Its radical was aimed by rule, with no wider search. Its adsorption energy and barrier count from a deeper well that another case found, whereas most aimed steps' count from their own path's start.", "r²SCAN+rVV10": -0.36, "HSE06-D3(BJ)": -0.18, "rev-vdW-DF2": -0.38, "RPBE": -0.35}, {"member": "N", "note": "Its radical was aimed by rule, with no wider search.", "r²SCAN+rVV10": 0.64, "HSE06-D3(BJ)": 0.65, "rev-vdW-DF2": 0.63, "RPBE": 0.47}, {"member": "NH₂", "note": "Its radical was aimed by rule, with no wider search. Its adsorption energy and barrier count from a deeper well that another case found, whereas most aimed steps' count from their own path's start.", "r²SCAN+rVV10": -0.5, "HSE06-D3(BJ)": -0.5, "rev-vdW-DF2": -0.55, "RPBE": -0.53}], "agreement": {"margin": 0.03, "all methods but RPBE": {"on_each_member's_sign": {"agree": 3, "disagree": 0}, "on_each_pair's_order": {"agree": 3, "disagree": 0}}, "all methods": {"on_each_member's_sign": {"agree": 3, "disagree": 0}, "on_each_pair's_order": {"agree": 3, "disagree": 0}}, "HSE06-D3(BJ) against r²SCAN+rVV10": {"on_each_member's_sign": {"agree": 3, "disagree": 0}, "on_each_pair's_order": {"agree": 3, "disagree": 0}, "mean_difference": 0.0633, "mean_absolute_difference_as_percent_of_the_mean_size": 12.7, "mean_absolute_difference_in_changes_between_members_as_percent_of_their_mean_size": 15.8}, "rev-vdW-DF2 against r²SCAN+rVV10": {"on_each_member's_sign": {"agree": 3, "disagree": 0}, "on_each_pair's_order": {"agree": 3, "disagree": 0}, "mean_difference": -0.0267, "mean_absolute_difference_as_percent_of_the_mean_size": 5.3, "mean_absolute_difference_in_changes_between_members_as_percent_of_their_mean_size": 3.5}, "RPBE against r²SCAN+rVV10": {"on_each_member's_sign": {"agree": 3, "disagree": 0}, "on_each_pair's_order": {"agree": 3, "disagree": 0}, "mean_difference": -0.0633, "mean_absolute_difference_as_percent_of_the_mean_size": 14.0, "mean_absolute_difference_in_changes_between_members_as_percent_of_their_mean_size": 15.8}}}]}